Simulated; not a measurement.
{"formula": "ZrTe5", "space_group": "Cm", "property": "second-order optical susceptibility", "method": {"name": "r²SCAN perturbation theory to third order, for the electrons at low frequency with the ions held, on the structure from r²SCAN+rVV10", "program": "The DFT code, with our own scripts for the figures over directions", "known_error": "In our tests on CdTe, ZnGeP₂, GaAs and ZnO, whose gaps in r²SCAN are under 1.5 eV, the largest entries were 1.2, 1.2, 1.35 and 3.2 times those measured with infrared light (ZnO's by Zu et al., arXiv:2304.14532), and a smaller entry was far rougher."}, "notes": ["The response has local fields but no excitons, and keeps r²SCAN's own gap, which is about 0.5 eV on its k-mesh, though a mesh can miss the band edges.", "d is half of χ⁽²⁾, in Voigt's notation with x along a, y along b and z normal to both. Symmetry, and Kleinman's at low frequency, gives the entries that aren't listed, and all change sign in the inverted crystal.", "A powder's d is Kurtz and Perry's root mean square over orientations, which ignores phase matching. The largest d is a size, without its sign.", "If spin–orbit coupling, which this response leaves out, makes the real gap narrower than r²SCAN's is without it, the electrons' response is probably larger, and if it closes or inverts the gap these values don't hold.", "The remaining notes are on the crystal's structure and ground state.", "With spin–orbit coupling a gap in r²SCAN+rVV10 is usually too narrow, so it needn't be nearer the real one than the gap without."], "caution": "The crystal's structure or ground state is in some doubt; see the notes after the results.", "structure": {"cell": {"a": 13.897, "b": 3.998, "c": 8.904, "beta": 127.44}, "sites": [["Zr", "2a", 0, 0, 0], ["Te", "2a", 0.0572, 0, 0.7295], ["Te", "2a", 0.3664, 0, 0.681], ["Te", "2a", 0.5167, 0, 0.2618], ["Te", "2a", 0.6951, 0, 0.191], ["Te", "2a", 0.7523, 0, 0.9094]], "relaxed_in": "r²SCAN+rVV10", "starting_structure": "a calculated one from the Alexandria database"}, "values": {"powder_d_pm_per_V": 438, "largest_d_with_pump_and_harmonic_polarised_alike_pm_per_V": 1009, "light_polarised_for_that_d": "at θ = 83° from z and φ = 0° from x", "d_pm_per_V": {"d11": 986, "d31": 115, "d32": -80.3, "d13": 55.0, "d33": -5.51, "d12": 4.69}, "refractive_indices_for_light_polarised": {"at θ = 1° from z and φ = 180° from x": 2.783, "along b": 5.279, "at θ = 89° from z and φ = 0° from x": 5.394}, "miller_ratio_pm_per_V": 0.05}, "ground_state": {"method": "r²SCAN+rVV10", "program": "dft", "energy_above_hull_meV_per_atom": 41, "magnetic_order": "none"}, "notes_on_the_results": {"notes": ["Miller's ratio is the powder's d over the cube of the mean linear susceptibility. The run bounds its own numerical error at 10.2 pm/V in an entry of d.", "The remaining notes are on the crystal's structure and ground state.", "The crystal lies 41 meV per atom above another structure of this formula, one from the Materials Project in space group Cmcm.", "In r²SCAN+rVV10, a gap as narrow as this crystal's is often half the real one, or less."]}, "run_times": {"this_property": ["r²SCAN DFPT Raman tensors and χ⁽²⁾ with their ground state (6 atoms, 108 k-points, 864-point k-mesh for the density and further k-points of its own for the field's response): 19 min on 16 vCPUs (AMD EPYC)."]}}